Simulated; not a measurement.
{"formula": "Ca4P2O", "space_group": "I4/mmm", "property": "surface energy and band edges", "of": {"face": "(1 0 3)", "termination": "half a plane of Ca, with P at 1.37 Å beneath it as cut"}, "method": {"name": "r²SCAN on a slab, with HSE06 for the band edges that are marked so", "program": "dft", "known_error": "In our tests on ten faces, ionisation energies were on average 0.4 eV off in HSE06 and 0.8 in r²SCAN, and up to 1.1 and 1.7 too low (MgO), and seven faces' affinities 0.3 and 0.4 eV off on average, and up to 0.9 and 1.2; the surface energy is untested."}, "notes": ["The band edges are the crystal's own, and leave out the face's states in the gap.", "The cut leaves half of one plane on each side, and a face that ends in a whole plane can have very different values.", "The cut breaks 19.9 Ca–P (2.87 to 3.22 Å) and 4.4 Ca–O (2.24 to 2.61 Å) bonds per nm², for the two new faces together.", "The slab is bare and stoichiometric. A learned potential (PET-OMat) chose its cut and starting positions, from which r²SCAN relaxed it, with its middle held. A reconstruction may have been missed.", "The remaining notes are on the crystal's structure and ground state.", "The gap in r²SCAN is typically 20 to 30% too narrow, by our tests."], "caution": "Some of these results are doubtful; see the notes after them.", "structure": {"cell": {"a": 4.486, "c": 15.042}, "sites": [["Ca", "4c", 0, 0.5, 0], ["Ca", "4e", 0, 0, 0.1732], ["P", "4e", 0, 0, 0.3638], ["O", "2a", 0, 0, 0]], "relaxed_in": "r²SCAN", "starting_structure": "a calculated one from the Materials Project", "slab": {"atoms": 84, "thickness_A": 20.1, "surface_cell": {"a": 8.97, "b": 10.34, "gamma": 102.5}}}, "values": {"surface_energy_J_per_m2": 0.95, "ionisation_energy_eV": 2.12, "electron_affinity_eV": 0.5, "ionisation_energy_hse06_eV": 2.31, "electron_affinity_hse06_eV": 0.26, "gap_at_face_eV": 1.05, "empty_surface_states_below_conduction_bottom_eV": 0.57, "tensile_surface_stress_averaged_over_directions_N_per_m": 0.0, "outer_atoms_move_out_from_slab_middle_A": {"Ca": {"least": -0.66, "greatest": -0.47}}}, "ground_state": {"method": "r²SCAN", "program": "dft", "energy_above_hull_meV_per_atom": 0, "magnetic_order": "none"}, "notes_on_the_results": {"notes": ["The lowest of the face's empty states lies only 1.07 eV under the vacuum level, and so may reach well outside the face.", "Another cut of this face gives 0.94 J/m²."]}, "run_times": {"this_property": ["The learned potential PET-OMat, first guess at the structure, which DFT may not use (7 atoms): 14 s on 4 vCPUs (AMD EPYC).", "The learned potential PET-OMat, screening and relaxations of candidate slabs, 4 runs (at most 128 atoms): from 28 s (1 face) to 6.2 min (14 faces) on 16 vCPUs (AMD EPYC), summing to 8.2 min.", "r²SCAN relaxation in a fixed cell, 2 runs (16 k-points, cell with vacuum): 13 s (14 atoms, 4 steps) and 17 s (21 atoms, 2 steps) on 4 vCPUs (AMD EPYC).", "r²SCAN relaxation in a fixed cell, 8 runs (cell with vacuum): from 23 s (28 atoms, 8 k-points, 5 steps) to 79 s (84 atoms, 8 k-points, 5 steps) on 16 vCPUs (AMD EPYC), summing to 6.9 min.", "r²SCAN single point, 9 runs: from 7 s (7 atoms, 100 k-points) to 34 s (56 atoms, 3 k-points, cell with vacuum) on 4 vCPUs (AMD EPYC), summing to 2.0 min.", "r²SCAN single point, 11 runs (cell with vacuum): from 19 s (56 atoms, 6 k-points) to 85 s (84 atoms, 10 k-points) on 16 vCPUs (AMD EPYC), summing to 6.4 min.", "r²SCAN single point with band energies, 5 runs (cell with vacuum): from 15 s (21 atoms, 25 k-points, bands at 23 k-points) to 2.2 min (42 atoms, 15 k-points, bands at 35 k-points) on 16 vCPUs (AMD EPYC), summing to 8.2 min.", "r²SCAN single point with band energies (7 atoms, 75 k-points, bands at 1 k-point): 5 s on 4 vCPUs (AMD EPYC).", "HSE06 single point with band energies (7 atoms, 75 k-points, bands at 1 k-point): 16 s on 16 vCPUs (AMD EPYC).", "HSE06 single point, 5 runs (cell with vacuum): from 27 s (14 atoms, 9 k-points) to 2.6 h (56 atoms, 4 k-points) on 16 vCPUs (AMD EPYC), summing to 5.1 h.", "Together these used 90 vCPU-hours.", "These runs were for 5 cuts of its faces together."]}}